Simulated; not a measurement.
{"formula": "Ba4SnI4", "space_group": "C2/m", "property": "band gap", "method": {"name": "HSE06, without phonons or spin–orbit coupling, but for the values that name the coupling", "program": "dft", "known_error": "In our tests on 27 semiconductors to which it gave under 1 eV, HSE06 missed the measured gap by 0.2 eV on average."}, "notes": ["The change that spin–orbit coupling makes to the gap is from HSE06 made self-consistent with it.", "Coordinates of k are in the reciprocal axes of the conventional cell."], "structure": {"cell": {"a": 16.791, "b": 5.067, "c": 11.564, "beta": 116.97}, "sites": [["Ba", "4i", 0.1825, 0, 0.2852], ["Ba", "4i", 0.415, 0, 0.1099], ["Sn", "2a", 0, 0, 0], ["I", "4i", 0.2084, 0, 0.8061], ["I", "4i", 0.3904, 0, 0.575]], "relaxed_in": "r²SCAN+rVV10", "starting_structure": "a calculated one from the Alexandria database"}, "values": {"band_gap_eV": 0.58, "gap_type": "indirect", "valence_top_at": "Γ", "conduction_bottom_at": "zone-boundary point k = (1, 0, 0)", "least_direct_gap_eV": 0.65, "least_direct_gap_at": "zone-boundary point k = (1, 0, 0)", "band_gap_with_spin_orbit_eV": 0.56, "least_direct_gap_with_spin_orbit_eV": 0.64}, "ground_state": {"method": "r²SCAN+rVV10", "program": "dft", "energy_above_hull_meV_per_atom": 18, "band_gap_eV": 0.32, "band_gap_with_spin_orbit_eV": 0.3, "magnetic_order": "none"}, "notes_on_the_results": {"notes": ["The coupling changes the ground state's gap by at most a third, and on average narrows its direct gaps by under a third of the least one, so the bands are taken not to be inverted by it."]}, "run_times": {"this_property": ["HSE06 single point with band energies, 3 runs (9 atoms): from 19 s (10 k-points, bands at 5 k-points) to 76 s (36 k-points, bands at 4 k-points) on 16 vCPUs (Intel Xeon), summing to 2.4 min.", "HSE06+SOC single point (9 atoms, 24 k-points): 2.5 min on 16 vCPUs (Intel Xeon).", "HSE06+SOC single point with band energies (9 atoms, 24 k-points, bands at 5 k-points): 3.2 min on 32 vCPUs (Intel Xeon).", "Together these used 3.0 vCPU-hours."]}}